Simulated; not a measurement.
{"what": "Modifying a surface, as before an etch: added Br, on bare Pd(111)", "coverage": "6 Br atoms in the cell, which is 7.6 per nm², or 1/2 for each (1×1) cell of the unreconstructed face", "series": "The coverage changes, through 1, 3, 4, 6, 9 and 12 in the cell.", "method": "Plane-wave PAW DFT in our DFT code, with a smooth cutoff centred on 570 eV, a shifted 4×4 mesh, a dipole correction, and Gaussian smearing of 0.2 eV, extrapolated to zero. Slabs and gases were relaxed in r²SCAN+rVV10. RPBE and rev-vdW-DF2 are single points on the r²SCAN+rVV10 structures and lattice, and of those only rev-vdW-DF2 has dispersion. The cell keeps the untreated lattice, so a modified layer can be strained. Energies have no zero-point, thermal or spin–orbit terms, and none is a barrier. Each slab's energy had a search for lower electronic states, spin-polarised ones included. Each gas is the lowest of a few shapes, in each functional's own lowest spin, which needn't be the measured ground state.", "starting_surface": "Pd₆₀, over 78.6 Å². The slab was cut from the bulk crystal, with 5 atomic layers. The lowest 2 are held at the bulk's places.", "search": "Basin hopping with short anneals, on the learned potentials PET-MAD-XS and PET-MAD-S (1.6), which have no spin, tried 12,621 structures, with the added atoms on the surface, in its bonds and beneath it. From the lowest, 400 more were tried on another learned potential. The lowest structures on like materials, at a lower coverage (repeated at other sites) and with other added elements were also tried here, first on a learned potential. The surface's own atoms could move, but none was added or lost. A structure didn't count if a molecule had come off, if two like added atoms had bonded, if one lay among the held atoms, or if it stood over 6 Å above the starting top. DFT calculated 20 of them and relaxed 18, with PET-MAD-S choosing the optimiser's steps. The lowest in this cell needn't be the real surface's form, nor one that it can reach.", "known_errors": "This kind's check against measurements passed for structures, and missed for energies and levels. In r²SCAN+rVV10, 25 bond lengths of adatoms on metals, Si and Ge were off by a mean 1.3% (0.03 Å), and the commonest site was right in all 30 layers, though for I on Ni(100) the lowest structure was a rebuilt one, and not the measured overlayer. It overbound H, O, Cl and I on metals by a mean 12% of the bond to the free atom (0.41 eV in 14 cases, against a mark of 8%), and by 28% in the four with a halogen. On those 14, rev-vdW-DF2 erred by 12% and RPBE by 5%. They take the lowest calculated coverage, which can be below the measured one. In r²SCAN+rVV10, eight changes of a work function, ionisation energy or electron affinity were off by a mean 38% (0.51 eV, against a mark of 25%), and 11 of 12 measured signs were right. The largest error was 87% (2.6 eV), for O on diamond, where the search found a rebuilt layer that the real surface needn't have. Against nine measured enthalpies of reactions among main-group gases, the bare electronic energies were off by a mean 2% (0.16 eV) in r²SCAN+rVV10, 8% in RPBE, 5% in rev-vdW-DF2 and 2% in HSE06. Against four of tungsten's fluorides, which also lack spin–orbit coupling, r²SCAN+rVV10 overbound by a mean 7% (0.9 eV). Removal energies haven't been checked against measurements, and aren't etch rates. They can jump by several eV between coverages, with how well the hole heals. Of about 1,600 whose remaining atoms another calculation also reached, a fifth were over 10% lower with the rest in its lowest known form. RPBE's removal energies can be far below the others'. In one test each on Si, TiN and HfO₂, relaxing the slabs in RPBE at its own volume raised them by 1, 5 and 19% (up to 0.65 eV), which closed under a fifth of that difference. A second search, twice as hard and from another seed, ended over 0.05 eV a cell above or below the first in 3 of 78 plain overlayers, and in 33 of 76 rebuilt layers. Those 33 differed by a median 3% of the mean reaction energy (0.04 eV), and four by over 10%. On the same structures and one k-point, VASP differed from our DFT code by a mean 0.7% in both 173 reaction energies (0.01 eV) and 100 removal energies (0.03 eV). Lower structures can still have been missed. A rebuilt layer's shift of levels depends on the structure that its search ended in, which all the methods share. In 76 such layers a second search moved it by a mean 22% (0.24 eV) in r²SCAN+rVV10, and by up to 2 eV, with a change of sign. It moved 78 plain overlayers' shifts by a mean 4%, and seven of those by 0.05 to 0.5 eV.", "doubts": ["Some of these results are doubtful; see the notes after them."], "lowest_structure_in_r²SCAN+rVV10": "Back bonds broken in the cell: 8. Added atoms that lie beneath a neighbour: 0. Atoms other than H, N, O, S and halogens that lie over 1.2 Å from the starting places that they best match: 1 Pd (up to 5.4 Å; 1 lifted by over 1.5 Å, and at most 2.4). New bonds among the surface's own atoms: 1 Pd–Pd. A structure with no broken back bond, and no added atom beneath a neighbour, is within 0.01 eV for each added atom, which is too near to rank.", "reaction_energies_eV (negative is downhill)": [{"reaction": "1/2 Br₂(g) → Br(surface)", "mean_from_the_starting_surface": {"r²SCAN+rVV10": -1.58, "RPBE": -0.78, "rev-vdW-DF2": -1.35}, "methods_on_its_sign": "they agree", "mean_from_4_to_6_in_the_cell": {"r²SCAN+rVV10": -0.58, "RPBE": 0.07, "rev-vdW-DF2": -0.45}}, {"reaction": "Br(g) → Br(surface)", "mean_from_the_starting_surface": {"r²SCAN+rVV10": -2.75, "RPBE": -1.9, "rev-vdW-DF2": -2.6}, "methods_on_its_sign": "they agree"}, {"reaction": "HBr(g) → Br(surface) + 1/2 H₂(g)", "mean_from_the_starting_surface": {"r²SCAN+rVV10": -1.06, "RPBE": -0.31, "rev-vdW-DF2": -0.91}, "methods_on_its_sign": "they agree"}], "taking_off_an_atom": {"about": "The energy to take one atom of the surface into the gas, alone or with ligands from within 5 Å. PET-MAD-S ranked up to 12 unlike atoms that have enough within that reach, mostly with only their own and the nearest others, and DFT relaxed what the easiest of those left behind. That had no further search, so each value is an upper bound on its reaction's energy in this cell. A lone atom was taken from a modified site. Bonds and moves are net changes, since a like atom can drop into the hole. Only these products were tried.", "from_this_surface": [{"leaves_as": "Pd(g)", "its_unpaired_electrons_in_r²SCAN+rVV10": 0, "energy_eV": {"r²SCAN+rVV10": 4.83, "RPBE": 3.15, "rev-vdW-DF2": 4.28}, "methods_on_the_sign": "they agree", "bonds_cut": {"Pd–Pd": 8, "Pd–Br": 2}, "net_bonds_gained_by_the_rest": {"Pd–Br": 1}, "atoms_tried": 10, "largest_move_of_the_rest_Å": 0.96, "doubts": ["Some of these results are doubtful; see the notes after them."], "notes_on_the_results": {"doubts": ["It's magnetic in r²SCAN+rVV10 (22.1 μB over all atoms) but hardly or not at all in RPBE, so that may be r²SCAN's known excess of magnetism.", "In r²SCAN+rVV10 the program warned of: unconfirmed state.", "In RPBE the program warned of: unconfirmed state.", "In rev-vdW-DF2 the program warned of: unconfirmed state."]}}, {"leaves_as": "PdBr₂(g)", "its_unpaired_electrons_in_r²SCAN+rVV10": 2, "energy_eV": {"r²SCAN+rVV10": 3.13, "RPBE": 0.84, "rev-vdW-DF2": 2.74}, "methods_on_the_sign": "they agree", "bonds_cut": {"Pd–Pd": 1, "Pd–Br": 6}, "net_bonds_gained_by_the_rest": {"Pd–Br": 3}, "its_ligands": "It had 2 of its 2 ligands already.", "atoms_tried": 12, "largest_move_of_the_rest_Å": 1.51, "doubts": ["Some of these results are doubtful; see the notes after them."], "notes_on_the_results": {"doubts": ["It's magnetic in r²SCAN+rVV10 (23.2 μB over all atoms) but hardly or not at all in RPBE, so that may be r²SCAN's known excess of magnetism.", "In r²SCAN+rVV10 the program warned of: unconfirmed state.", "In RPBE the program warned of: unconfirmed state.", "In rev-vdW-DF2 the program warned of: unconfirmed state."]}}], "from_the_starting_surface": [{"leaves_as": "Pd(g)", "its_unpaired_electrons_in_r²SCAN+rVV10": 0, "energy_eV": {"r²SCAN+rVV10": 5.48, "RPBE": 3.9, "rev-vdW-DF2": 4.99}, "methods_on_the_sign": "they agree", "bonds_cut": {"Pd–Pd": 9}, "atoms_tried": 1, "largest_move_of_the_rest_Å": 0.06, "doubts": ["Some of these results are doubtful; see the notes after them."], "notes_on_the_results": {"doubts": ["It's magnetic in r²SCAN+rVV10 (23.8 μB over all atoms) but hardly or not at all in RPBE, so that may be r²SCAN's known excess of magnetism.", "In r²SCAN+rVV10 the program warned of: unconfirmed state.", "In RPBE the program warned of: unconfirmed state.", "In rev-vdW-DF2 the program warned of: unconfirmed state."]}}]}, "the_modified_layer": {"about": "All in r²SCAN+rVV10, as means over each group. For the surface's own atoms, two numbers are the values before and after the modification. Bonds are judged by distance. A back bond joins two of the starting surface's atoms, other than H and terminal groups, and counts as broken once it's 25% longer or another atom has gone into it. ICOHP (more negative for a stronger covalent bond, and not a bond energy) and the bond order ICOBI come from our DFT code's own, still provisional projection, and compare only between bonds of the same elements. Bader's charges are left out where their basins are in doubt. Löwdin's depend on the projection, and show only trends.", "added_atoms": [{"atoms": "4 Br, bonded to 3 Pd", "height_over_those_Å": 1.49, "Bader_charge_e": -0.27, "Löwdin_charge_e": -0.2, "Br–Pd": {"length_Å": 2.611, "range_Å": [2.46, 2.8], "ICOHP_eV": -1.43, "ICOBI": 0.24}}, {"atoms": "2 Br, bonded to 2 Pd", "height_over_those_Å": 1.26, "Bader_charge_e": -0.29, "Löwdin_charge_e": -0.24, "Br–Pd": {"length_Å": 2.531, "range_Å": [2.46, 2.64], "ICOHP_eV": -1.84, "ICOBI": 0.32}}], "lowest_and_highest_added_atom_over_the_starting_top_Å": [1.09, 2.57], "mean_distance_to_the_nearest_like_added_atom_Å": {"Br": 3.44}, "the_surface's_atoms": [{"atoms": "8 Pd, bonded to 1 Br of the added atoms", "rise_Å": -0.01, "Bader_charge_e": [-0.04, 0.1], "change_of_Löwdin_charge_e": 0.12, "size_of_the_Hirshfeld_moment_μB": [0.35, 0.38], "back_bonds_an_atom": {"before": 9.0, "kept": 8.6, "broken": 0.4}, "kept_back_bonds": {"to": "Pd", "length_Å": [2.754, 2.762], "ICOHP_eV": [-0.91, -0.85], "ICOBI": [0.171, 0.152]}}, {"atoms": "2 Pd, bonded to 2 Br of the added atoms", "rise_Å": 0.09, "Bader_charge_e": [-0.04, 0.12], "change_of_Löwdin_charge_e": 0.15, "size_of_the_Hirshfeld_moment_μB": [0.35, 0.35], "back_bonds_an_atom": {"before": 9.0, "kept": 8.0, "broken": 1.0}, "kept_back_bonds": {"to": "Pd", "length_Å": [2.754, 2.771], "ICOHP_eV": [-0.91, -0.82], "ICOBI": [0.17, 0.148]}}, {"atoms": "1 lifted Pd, bonded to 4 Br of the added atoms", "rise_Å": 2.44, "Bader_charge_e": [-0.04, 0.43], "change_of_Löwdin_charge_e": 0.39, "size_of_the_Hirshfeld_moment_μB": [0.35, 0.03], "back_bonds_an_atom": {"before": 9.0, "kept": 1.0, "broken": 8.0, "new": {"Pd": 1.0}}, "kept_back_bonds": {"to": "Pd", "length_Å": [2.751, 3.262], "ICOHP_eV": [-0.96, -0.13], "ICOBI": [0.18, 0.042]}}], "broken_back_bonds_in_the_cell": 8, "the_cell's_net_and_summed_absolute_moments_μB": {"before": [24.22, 24.2], "after": [23.64, 23.6]}}, "levels_eV": {"work_function_before_and_after": {"r²SCAN+rVV10": [5.26, 5.51], "RPBE": [5.03, 5.18], "rev-vdW-DF2": [5.5, 5.5]}, "its_change": {"r²SCAN+rVV10": 0.25, "RPBE": 0.15, "rev-vdW-DF2": 0.0}}, "other_structures": {"others_that_r²SCAN+rVV10_relaxed_to_within_0.01_to_0.2_eV_a_cell": 5, "some_with_other_sites_or_bonds (which needn't be the next lowest)": [{"r²SCAN+rVV10_energy_above_this_one_eV_a_cell": 0.01, "added_atoms": "4 Br bonded to 2 Pd; 1 Br bonded to 3 Pd, in an fcc hollow; 1 Br bonded to 3 Pd, in an hcp hollow. Broken bonds of the surface's own: 0."}]}, "structure": {"about": "Relaxed in r²SCAN+rVV10, in Cartesian Å, and without its 36 deepest atoms.", "cell": [[9.529, 0.0, 0.0], [-4.765, 8.253, 0.0], [0.0, 0.0, 28.0]], "added": ["Br 6.29 3.12 13.55", "Br 2.74 3.18 13.44", "Br -3.17 6.59 13.32", "Br 2.84 6.61 13.22", "Br -0.10 8.22 12.91", "Br -0.41 1.69 12.07"], "others": ["Pd 4.57 4.87 13.42", "Pd 1.65 2.76 11.07", "Pd -3.24 8.24 11.06", "Pd 6.34 2.75 11.04", "Pd -0.82 4.05 10.99", "Pd 1.57 5.50 10.98", "Pd 6.33 5.48 10.98", "Pd 6.40 0.03 10.95", "Pd -0.82 6.78 10.95", "Pd 3.95 1.37 10.92", "Pd 3.96 6.87 10.92", "Pd 3.95 4.10 10.87", "Pd 0.78 1.37 8.81", "Pd 7.95 2.73 8.76", "Pd 0.80 4.12 8.76", "Pd 7.94 0.03 8.75", "Pd -1.58 5.48 8.74", "Pd 5.54 6.88 8.73", "Pd 5.57 4.13 8.72", "Pd 5.56 1.39 8.72", "Pd -1.61 8.23 8.72", "Pd 0.79 6.89 8.71", "Pd 3.17 2.73 8.71", "Pd 3.17 5.51 8.68"]}, "notes_on_the_results": {"doubts": ["It's magnetic in r²SCAN+rVV10 (23.6 μB over all atoms) but hardly or not at all in RPBE, so that may be r²SCAN's known excess of magnetism.", "In r²SCAN+rVV10 the program warned of: unconfirmed state.", "In RPBE the program warned of: unconfirmed state.", "In rev-vdW-DF2 the program warned of: unconfirmed state.", "Of the starting surface: It's magnetic in r²SCAN+rVV10 (24.2 μB over all atoms) but hardly or not at all in RPBE, so that may be r²SCAN's known excess of magnetism."]}, "run_times": ["r²SCAN+rVV10 relaxation of the starting surface in our DFT code, with other functionals' single points (60 atoms): 1,795 s on 16 vCPUs (AMD EPYC).", "r²SCAN+rVV10 relaxations of a gas in our DFT code, with other functionals' single points, 6 runs (1 to 3 atoms): 29 to 2,211 s each on 8 vCPUs (AMD EPYC, Intel Xeon).", "relaxations with the treatment undone, on the learned potential PET-MAD-S (1.6): 20 s on 32 vCPUs (Intel Xeon 6975P-C).", "r²SCAN+rVV10 relaxations of the surfaces that products leave behind, in our DFT code, with other functionals' single points, 2 runs (59 to 63 atoms): 1,076 to 4,280 s each on 32 vCPUs (AMD EPYC).", "basin hopping on the learned potentials PET-MAD-XS and PET-MAD-S (1.6), 2 runs (66 atoms): 968 to 972 s each on 16 vCPUs (AMD EPYC).", "random changes to structures, with no calculation, 2 runs: 7 to 8 s each on 4 vCPUs (AMD EPYC).", "relaxations with a learned potential, and not DFT, 6 runs (66 atoms): 1 to 23 s each on one shared H100.", "r²SCAN+rVV10 relaxations of a coverage's candidates in our DFT code, with other functionals' single points (66 atoms): 13,228 s on 32 vCPUs (Intel Xeon 6975P-C)."]}